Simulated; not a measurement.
{"formula": "Y4CS3", "space_group": "Cmmm", "property": "band gap", "method": {"name": "HSE06, without phonons or spin–orbit coupling", "program": "dft", "known_error": "In our tests HSE06 closed several narrow gaps, of up to 0.3 eV, and an optical one of 0.75 eV. A zero can also be false where the real crystal has a lower symmetry."}, "notes": ["The calculation keeps the crystal's symmetry, so it could miss a gap that needs orbitals or charges to order, or atoms to pair."], "values": {"band_gap_eV": 0.0}, "structure": {"cell": {"a": 7.781, "b": 10.892, "c": 3.804}, "sites": [["Y", "4g", 0.2807, 0, 0], ["Y", "4j", 0, 0.2691, 0.5], ["C", "2c", 0.5, 0, 0.5], ["S", "2d", 0, 0, 0.5], ["S", "4e", 0.25, 0.25, 0]], "relaxed_in": "r²SCAN", "starting_structure": "a calculated one from the Alexandria database"}, "ground_state": {"method": "r²SCAN", "program": "dft", "energy_above_hull_meV_per_atom": 5, "band_gap_eV": 0.0, "magnetic_order": "none"}, "run_times": {"this_property": ["HSE06 single point with band energies (8 atoms, 96 k-points, bands at 6 k-points): 78 s on 16 vCPUs (AMD EPYC)."]}}